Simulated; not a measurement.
{"formula": "C18H13Br", "space_group": "P-1", "property": "effective masses", "method": {"name": "r²SCAN+rVV10 without spin–orbit coupling or phonons, as the bare bands' conductivity masses, averaged over each edge's carriers at 300 K", "program": "The DFT code and BoltzTraP2 26.3.1"}, "notes": ["A carrier's mass is the harmonic mean over directions.", "The distance to the next band is the least at one k-point, among the states within 0.1 eV of the edge.", "Coordinates of k are in the reciprocal axes of the conventional cell.", "The remaining notes are on the crystal's structure and ground state.", "In a crystal of molecules, the gap in r²SCAN+rVV10 was typically 35 to 45% narrower than by G₀W₀ in our tests."], "caution": "Some of these results are doubtful; see the notes after them.", "values": {"electron_mass_mₑ": 2.6, "electron_masses_by_direction_mₑ": {"at 9° from c": 1.1, "at 20° from a": 5.9, "at 7° from the normal to the ac plane": 16}, "electron_density_of_states_mass_mₑ": 4.3, "effective_density_of_conduction_states_at_300_K_per_cm3": 2.2e+20, "conduction_bottom_at": "zone-boundary point k = (0.5, 0, 0.5)", "distance_to_the_next_conduction_band_eV": 0.09, "hole_mass_mₑ": 3.9, "hole_masses_by_direction_mₑ": {"at 20° from b": 2.2, "at 17° from the normal to the ab plane": 4.0, "at 14° from the normal to the bc plane": 13}, "hole_density_of_states_mass_mₑ": 4.2, "effective_density_of_valence_states_at_300_K_per_cm3": 2.1e+20, "valence_top_at": "zone-boundary point k = (0.5, 0.5, 0.5)", "distance_to_the_next_valence_band_eV": 0.11}, "structure": {"cell": {"a": 6.967, "b": 9.59, "c": 10.211, "alpha": 83.56, "beta": 80.14, "gamma": 77.77}, "sites": [["C", "2i", 0.0101, 0.1771, 0.4424], ["C", "2i", 0.0501, 0.8361, 0.6779], ["C", "2i", 0.0756, 0.7049, 0.4851], ["C", "2i", 0.1953, 0.7295, 0.7286], ["C", "2i", 0.2134, 0.1135, 0.8608], ["C", "2i", 0.2238, 0.6005, 0.5328], ["C", "2i", 0.2275, 0.6071, 0.9502], ["C", "2i", 0.2427, 0.2353, 0.7789], ["C", "2i", 0.2418, 0.7303, 0.8646], ["C", "2i", 0.258, 0.6023, 0.0811], ["C", "2i", 0.2824, 0.6124, 0.6538], ["C", "2i", 0.2898, 0.8484, 0.9132], ["C", "2i", 0.3022, 0.718, 0.1313], ["C", "2i", 0.3202, 0.9786, 0.8265], ["C", "2i", 0.3181, 0.84, 0.0463], ["C", "2i", 0.3828, 0.2244, 0.664], ["C", "2i", 0.4616, 0.9688, 0.711], ["C", "2i", 0.4945, 0.0913, 0.6314], ["H", "2i", 0.0198, 0.0726, 0.2651], ["H", "2i", 0.026, 0.6942, 0.3924], ["H", "2i", 0.1254, 0.0955, 0.4798], ["H", "2i", 0.1042, 0.1224, 0.9505], ["H", "2i", 0.1549, 0.339, 0.8042], ["H", "2i", 0.1877, 0.5167, 0.9143], ["H", "2i", 0.291, 0.509, 0.4757], ["H", "2i", 0.3247, 0.7143, 0.2339], ["H", "2i", 0.3577, 0.93, 0.0837], ["H", "2i", 0.407, 0.3188, 0.5999], ["H", "2i", 0.3959, 0.5302, 0.6926], ["H", "2i", 0.3939, 0.916, 0.457], ["H", "2i", 0.4533, 0.1354, 0.3152], ["Br", "2i", 0.228, 0.4345, 0.1947]], "relaxed_in": "r²SCAN+rVV10", "starting_structure": "a measured one from the Crystallography Open Database"}, "ground_state": {"method": "r²SCAN+rVV10", "program": "dft", "energy_above_hull_meV_per_atom": 161, "magnetic_order": "none"}, "notes_on_the_results": {"notes": ["The remaining notes are on the crystal's structure and ground state.", "Its volume ends 8% smaller than in the measured structure from which it began. The calculation leaves out thermal and zero-point expansion."], "on_the_method": {"known_error": "We have no test on crystals of molecules or on bands as narrow as its holes', whose masses depend strongly on the functional, and whose real carriers often hop as small polarons."}}, "run_times": {"this_property": ["r²SCAN+rVV10 single point with band energies, 6 runs (64 atoms, 18 k-points): from 6 s (bands at 1 k-point) to 77 s (bands at 320 k-points) on 16 vCPUs, summing to 3.7 min.", "BoltzTraP2, band interpolation and Boltzmann transport (64 atoms, 6 bands, 566 irreducible k-points): 6 s on 4 vCPUs (AMD EPYC).", "Together these used 60 vCPU-minutes."]}}